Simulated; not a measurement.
{"formula": "ZnMnGa4Se8", "space_group": "C2", "property": "orbital make-up of the electronic states", "method": {"name": "r²SCAN+rVV10, with Löwdin's projections of the states", "program": "our DFT code", "known_error": "In our tests on 61 crystals, our DFT code and VASP agreed within 0.05 eV on a centre and 1 point on a share nine times in ten, but another choice of orbitals often changes a share by 10 to 60% of itself, and typically moves a centre by 0.1 eV, or by 0.3 for an early metal's d and 0.7 for a metal's p."}, "notes": ["Our DFT code projects the states on free atoms' orbitals, made orthogonal by Löwdin's method, and our own script averages over energy, so counts and shares are approximate.", "A shell's centre is the mean energy of the middle 80% of its filled states, over all its element's atoms, and its marks are the means around their 10% and 90% points. Its count includes its share of the bonds, so a formally empty shell has one too.", "In our tests against measurement (in arXiv:1505.05245 and arXiv:2007.11150), r²SCAN put the d states of Zn and Cd 1.6 to 3.2 eV too high.", "Energies are from the valence-band top, and states are counted down to −12 eV, or −17 for Zn 3d, Ga 4s, Ga 4p and Se 4p. A shell may have gaps between its marks, so its centre is a mean and needn't be a level. Weight in a distant band can pull a mark far out, and the centre too.", "The shares of the highest filled and the lowest empty state are means over any states that are degenerate with them. Those within 0.3 eV can differ, since a flatter band nearby can outweigh that state.", "The rest of the states lies in shells that aren't named, such as most elements' outer s, or in no orbital, as between the atoms. At the lowest empty state it is so large that the named shells are a poor description. Most metals' empty p shells aren't projected on, so their neighbours' counts and shares take in part of that weight.", "These states are calculated without spin–orbit coupling, which would split Se 4p.", "The remaining notes are on the crystal's structure and ground state.", "Without a U, the gap in r²SCAN+rVV10 of a compound with moments on an open d shell can be several times too narrow.", "r²SCAN+rVV10 can choose the wrong magnetic order, or give one to a crystal that really has none."], "values": {"filled_shells": {"Zn 3d": {"electrons_per_atom": 10.0, "centre_eV": -6.46, "lower_mark_eV": -6.7, "upper_mark_eV": -5.9}, "Mn 3d": {"electrons_per_atom": 5.3, "centre_eV": -2.52, "lower_mark_eV": -3.6, "upper_mark_eV": -0.7}, "Ga 4s": {"electrons_per_atom": 1.0, "centre_eV": -7.15, "lower_mark_eV": -13.3, "upper_mark_eV": -4.3}, "Ga 4p": {"electrons_per_atom": 1.7, "centre_eV": null, "lower_mark_eV": null, "upper_mark_eV": -1.6}, "Se 4p": {"electrons_per_atom": 4.6, "centre_eV": -2.42, "lower_mark_eV": -5.4, "upper_mark_eV": -0.6}}, "shares_within_0.3_eV_of_the_valence_band_top_percent": {"Se 4p": 79, "Mn 3d": 14, "Ga 4p": 3, "the rest": 4}, "shares_within_0.3_eV_of_the_conduction_band_bottom_percent": {"Ga 4s": 27, "Se 4p": 24, "Mn 3d": 12, "Ga 4p": 4, "the rest": 33}, "shares_of_the_highest_filled_state_percent": {"Se 4p": 81, "Mn 3d": 12, "Ga 4p": 3, "the rest": 4}, "shares_of_the_lowest_empty_state_percent": {"Ga 4s": 30, "Se 4p": 22, "Mn 3d": 5, "Ga 4p": 2, "the rest": 40}}, "structure": {"cell": {"a": 7.892, "b": 10.853, "c": 7.894, "beta": 90.03}, "sites": [["Zn", "2a", 0, 0, 0], ["Mn", "2b", 0, 0.4986, 0.5], ["Ga", "2a", 0, 0.4984, 0], ["Ga", "2b", 0, 0.0002, 0.5], ["Ga", "4c", 0.2497, 0.2494, 0.7533], ["Se", "4c", 0.0103, 0.8673, 0.7467], ["Se", "4c", 0.0125, 0.3633, 0.2413], ["Se", "4c", 0.2425, 0.1354, 0.4904], ["Se", "4c", 0.2455, 0.6313, 0.9871]], "relaxed_in": "r²SCAN+rVV10", "starting_structure": "a calculated one from the Alexandria database"}, "ground_state": {"method": "r²SCAN+rVV10", "program": "our DFT code", "energy_above_hull_meV_per_atom": 1, "magnetic_order": "antiferromagnetic"}, "notes_on_the_results": {"notes": ["Part of Ga 4p lies far down, among the s bands, which pull its lower mark down to −12.8 eV, and can pull its centre too, which comes out at −5.56 eV, so neither is given as a value."]}, "run_times": {"this_property": ["Our DFT code, r²SCAN+rVV10 single point with density of states (28 atoms, 36 k-points, 324-point k-mesh for the density of states, spin-polarised): 9.6 min on 16 vCPUs (AMD EPYC)."]}}